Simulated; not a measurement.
{"formula": "SrCuSbS3", "space_group": "P2_1/m", "property": "large polarons", "method": {"name": "r²SCAN, by Fröhlich's model and Feynman's solution of it, from the band masses, the Born charges and the vibrations at Γ", "program": "dft", "known_error": "In our tests on six simple semiconductors and halides, the electrons' coupling lay within 20% of the value that follows from measurements in five (listed by Devreese, arXiv:cond-mat/0004497) and was half of it in CuCl (whose measured phonon we took from memory), and holes, edges of d or f bands and compounds of Pb, Bi or Po weren't tested."}, "notes": ["The values leave out spin–orbit coupling.", "The remaining notes are on the crystal's structure and ground state.", "r²SCAN puts Cu's and Ag's filled d levels too high, so such a compound's gap is typically 0.6 to 1.1 eV too narrow, and can close."], "values": {"electron_frohlich_coupling": null, "electron_polaron_binding_meV": null, "electron_polaron_mass_m_e": null, "hole_frohlich_coupling": null, "hole_polaron_binding_meV": null, "hole_polaron_mass_m_e": null, "mean_longitudinal_polar_phonon_meV": null}, "structure": {"cell": {"a": 8.35, "b": 3.933, "c": 8.609, "beta": 103.45}, "sites": [["Sr", "2e", 0.183, 0.25, 0.2393], ["Cu", "2e", 0.0802, 0.25, 0.5842], ["Sb", "2e", 0.6675, 0.25, 0.1638], ["S", "2e", 0.1089, 0.25, 0.8659], ["S", "2e", 0.5661, 0.25, 0.8347], ["S", "2e", 0.7895, 0.25, 0.4878]], "relaxed_in": "r²SCAN", "starting_structure": "a calculated one from the Alexandria database"}, "ground_state": {"method": "r²SCAN", "program": "dft", "energy_above_hull_meV_per_atom": 85, "magnetic_order": "none"}, "notes_on_the_results": {"notes": ["A vibration at Γ is too near zero to tell whether the crystal would distort. It lies at 17i cm⁻¹, and its kinetic energy is 86% Sb. The model can't be solved with that vibration. ε∞, which doesn't depend on the vibrations, is 8.25.", "The remaining notes are on the crystal's structure and ground state.", "Another structure of this formula, one built by analogy with a form of BaCuSbS₃, in space group Pbam, lies 82 meV per atom below the crystal."]}, "run_times": {"this_property": ["r²SCAN DFPT Γ-point phonons, permittivity and Born charges with their ground state (12 atoms, 80 k-points, further k-points of its own for the field's response): 2.2 min on 16 vCPUs (Intel Xeon).", "r²SCAN DFPT Γ-point phonons with their ground state (12 atoms, 336 k-points): 2.5 min on 16 vCPUs (Intel Xeon).", "r²SCAN single point with band energies, 2 runs (12 atoms, 36 k-points): 14 s (bands at 197 k-points) and 54 s (bands at 105 k-points) on 16 vCPUs (Intel Xeon).", "r²SCAN single point with band energies, 2 runs (12 atoms, 36 k-points): 11 s (bands at 1 k-point) and 14 s (bands at 10 k-points) on 4 vCPUs (Intel Xeon).", "Together these used 95 vCPU-minutes."]}}